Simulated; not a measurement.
{"formula": "RuAl8", "space_group": "I4/mmm", "property": "orbital make-up of the electronic states", "method": {"name": "r²SCAN, with Löwdin's projections of the states", "program": "our DFT code", "known_error": "In our tests on 61 crystals, our DFT code and VASP agreed within 0.05 eV on a centre and 1 point on a share nine times in ten, but another choice of orbitals often changes a share by 10 to 60% of itself, and typically moves a centre by 0.1 eV, or by 0.3 for an early metal's d and 0.7 for a metal's p."}, "notes": ["Our DFT code projects the states on free atoms' orbitals, made orthogonal by Löwdin's method, and our own script averages over energy, so counts and shares are approximate.", "A shell's centre is the mean energy of the middle 80% of its filled states, over all its element's atoms, and its marks are the means around their 10% and 90% points. Its count includes its share of the bonds, so a formally empty shell has one too.", "Energies are from the Fermi level, and states are counted down to −12 eV, or −17 for Al 3p. A shell may have gaps between its marks, so its centre is a mean and needn't be a level. Weight in a distant band can pull a mark far out, and the centre too.", "Densities of states are of both spins, and are converged to about 5%, except beside narrow peaks and in dips. Those at the Fermi level are averaged over about 0.1 eV, so beside a steep edge they take in its tail.", "The rest of the states lies in shells that aren't named, such as most elements' outer s, or in no orbital, as between the atoms. Most metals' empty p shells aren't projected on, so their neighbours' counts and shares take in part of that weight."], "values": {"filled_shells": {"Ru 4d": {"electrons_per_atom": 7.6, "centre_eV": -2.69, "lower_mark_eV": -5.1, "upper_mark_eV": -0.9}, "Al 3p": {"electrons_per_atom": 2.1, "centre_eV": -4.51, "lower_mark_eV": -9.0, "upper_mark_eV": -1.0}}, "states_at_the_fermi_level_per_eV_per_atom": 0.42, "mean_states_per_eV_per_atom_in_ranges_from_the_fermi_level": {"−1.5 to 0 eV": 0.43, "−0.3 to 0 eV": 0.37, "0 to 0.3 eV": 0.43, "0 to 1.5 eV": 0.37}, "shares_at_the_fermi_level_percent": {"Al 3p": 55, "Ru 4d": 17, "the rest": 28}, "states_at_the_fermi_level_per_eV_per_atom_of_its_element": {"Ru 4d": 0.64, "Al 3p": 0.26}}, "structure": {"cell": {"a": 8.433, "c": 3.855}, "sites": [["Ru", "2a", 0, 0, 0], ["Al", "8h", 0.3409, 0.3409, 0], ["Al", "8i", 0.3241, 0, 0]], "relaxed_in": "r²SCAN", "starting_structure": "a calculated one from the Alexandria database"}, "ground_state": {"method": "r²SCAN", "program": "our DFT code", "energy_above_hull_meV_per_atom": 94, "magnetic_order": "none"}, "notes_on_the_results": {"notes": ["Within 1.5 eV of the Fermi level the density of states, per eV and atom and averaged over about 0.1 eV, is highest (0.58) at the lower end of that range. Within 1.5 eV of the Fermi level it is lowest (0.29) at +1.30 eV."]}, "run_times": {"this_property": ["Our DFT code, r²SCAN single point with density of states (9 atoms, 10×10×10 k-mesh, 19×19×19 k-mesh for the density of states): 14 s on 16 vCPUs (AMD EPYC)."]}}